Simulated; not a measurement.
{"material": "amorphous Ge₂₅Si₂₂Se₅₃", "nominal_atomic_percent": {"Ge": 25.0, "Se": 53.0, "Si": 22.0}, "how_its_cells_were_made": "A learned potential (a NEP) cooled 6 melts of about 100 atoms (starting temperature 1200 K) at 0.7 K/ps, under 0.3 GPa, and another, PET-MAD, annealed them. VASP, in r²SCAN+rVV10 without spin, then relaxed each glass's atoms and volume at 0 K. The melts were cooled under a load, which was chosen to bring six trial glasses near their measured densities. So fast a quench leaves more disorder than a real glass has, and the composition may really crystallise or unmix.", "cell": "Number 5 of 6. One cell's values scatter about the glass's.", "atoms_in_the_cell": {"Ge": 25, "Se": 53, "Si": 22}, "structure": {"method": "A learned potential's quench, last relaxed in r²SCAN+rVV10 by our DFT code.", "cubic_cell_side_angstrom": 13.959, "positions_angstrom": {"Ge": [[0.05, 13.77, 9.9], [10.02, 0.38, 8.22], [11.21, 1.24, 2.61], [1.76, 4.25, 10.18], [0.91, 4.1, 5.35], [2.0, 13.1, 3.74], [8.56, 13.28, 4.54], [5.82, 9.05, 1.46], [1.95, 5.06, 3.25], [9.6, 9.96, 4.19], [11.87, 5.29, 1.55], [3.05, 1.1, 2.75], [1.86, 12.77, 7.83], [8.47, 6.56, 6.9], [8.08, 2.2, 5.09], [4.69, 1.35, 6.36], [2.92, 10.64, 4.14], [2.11, 4.47, 7.52], [6.23, 1.84, 1.98], [3.77, 3.44, 2.17], [5.86, 4.98, 8.44], [0.14, 4.18, 1.8], [7.08, 1.01, 7.12], [13.66, 2.01, 4.78], [0.47, 7.92, 2.9]], "Se": [[3.11, 9.82, 13.14], [5.64, 0.7, 11.77], [3.18, 2.91, 13.71], [2.37, 13.46, 12.25], [12.19, 11.79, 3.59], [0.65, 13.86, 5.56], [13.04, 5.61, 5.78], [4.66, 13.79, 1.25], [2.97, 10.28, 9.07], [5.54, 7.92, 10.62], [4.34, 6.25, 13.68], [0.37, 4.67, 13.35], [6.36, 11.22, 8.76], [10.42, 8.12, 5.95], [11.29, 1.54, 4.98], [5.03, 8.72, 6.12], [6.87, 10.26, 13.42], [10.43, 5.45, 3.48], [5.3, 11.07, 3.03], [4.29, 4.42, 10.47], [12.52, 1.19, 8.24], [7.87, 11.13, 5.86], [9.78, 4.4, 6.82], [3.05, 7.91, 2.55], [8.66, 12.12, 2.32], [4.39, 3.97, 6.75], [9.85, 7.1, 12.62], [11.12, 8.82, 1.9], [12.03, 4.55, 10.06], [1.79, 6.93, 10.92], [11.94, 11.46, 6.91], [13.09, 8.22, 8.51], [7.5, 4.13, 11.95], [8.15, 1.17, 0.4], [6.79, 2.63, 8.99], [7.44, 5.57, 1.11], [0.9, 0.11, 1.58], [3.89, 12.21, 6.08], [0.73, 10.12, 1.57], [6.96, 4.34, 4.36], [12.45, 12.11, 10.65], [7.6, 8.39, 3.4], [13.09, 8.25, 12.73], [2.3, 6.88, 7.27], [9.89, 1.37, 10.72], [9.88, 10.06, 9.32], [9.1, 6.84, 9.32], [6.32, 0.42, 4.14], [0.32, 9.13, 5.1], [11.67, 12.15, 0.12], [3.32, 0.67, 8.76], [13.6, 1.63, 11.64], [10.66, 3.74, 13.95]], "Si": [[13.55, 1.86, 2.36], [10.8, 12.89, 2.12], [10.96, 12.09, 8.92], [8.9, 5.2, 13.37], [11.56, 7.32, 0.2], [4.68, 11.28, 10.32], [6.41, 9.87, 4.65], [4.02, 13.5, 10.66], [9.42, 2.5, 1.66], [2.78, 7.82, 0.31], [12.52, 10.66, 1.64], [3.93, 0.85, 13.3], [4.02, 6.47, 11.45], [8.54, 4.39, 2.76], [5.15, 9.75, 12.07], [8.65, 3.29, 10.15], [4.61, 10.55, 7.46], [12.04, 2.28, 10.21], [9.98, 4.81, 9.01], [11.29, 9.38, 7.65], [0.18, 7.42, 6.61], [0.91, 6.87, 13.13]]}}, "density": {"method": "The volume that VASP's r²SCAN+rVV10 gave after the learned potential's quench.", "known_error": "It was about 4% under the measured density in 32 chalcogenide glasses and films.", "g_per_cm3": 4.04}, "thermal_conductivity": {"method": "Calculated by the harmonic theory of Allen and Feldman, in r²SCAN+rVV10 without spin, by our plane-wave PAW DFT code. That relaxed the cell's atoms again at its volume, to 0.003 eV/Å, and found its force constants by perturbation theory, at 300 eV and Γ. They were interpolated to 4×4×4 wavevectors, with the long-ranged forces of the Born charges. A mode's diffusivity sums its couplings to the others by the heat flux, and we gave that sum's delta function a Gaussian's standard deviation of 0.47 meV, which is four spacings of the lower half of the modes. The modes have Bose–Einstein statistics, and the structure is frozen at every temperature. Anharmonicity, the long free paths of sound waves, any electrons' heat and a film's interfaces are left out.", "known_error": "It usually reads low, and it failed its check on changes. For about 35 chalcogenide glasses and films at room temperature, it gave a median of about 0.75 of the measured value, and 0.6 to 1.15 for eight in ten. Most bulk selenides read about 0.7, as did Ge₂Sb₂Te₅, the best-measured film, while one laboratory's films and two Te-rich glasses mostly read high. It followed the changes among bulk Ge–Ga–Se glasses, but among like tellurides it did worse than assuming none. Other temperatures are unchecked, and many such glasses soften or crystallise below 600 K.", "at_300_k_w_per_m_k": 0.187, "along_x_y_and_z_at_300_k_w_per_m_k": [0.173, 0.199, 0.189], "by_temperature_w_per_m_k": {"100 K": 0.163, "150 K": 0.176, "200 K": 0.182, "250 K": 0.185, "300 K": 0.187, "400 K": 0.189, "500 K": 0.19, "600 K": 0.191}}, "dielectric_response": {"method": "Perturbation theory in r²SCAN+rVV10 by our DFT code, on one shifted k-point, with the ions' part from the harmonic modes at Γ. One soft mode can dominate that part in a cell.", "known_error": "These weren't checked against measurements, and defect levels in a quenched cell's gap can inflate them. In 99 chalcogenide cells the electronic constant was a median 6% above that of a method in VASP, and the static one 9%.", "electronic_dielectric_constant": 8.59, "static_dielectric_constant": 16.7, "mean_born_charges_e": {"Ge": 1.58, "Se": -1.62, "Si": 2.12}}, "run_times": ["r²SCAN+rVV10 relaxation, perturbation theory with a field and Allen–Feldman sums in our DFT code (100 atoms): 773 s on 16 vCPUs (AMD EPYC)."]}